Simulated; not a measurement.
{"formula": "Mg2VN3", "space_group": "Cmc2_1", "property": "point defect", "of": {"defect": "Dy on Mg's site"}, "method": {"name": "HSE06 supercell at one k-point, with the atoms held where r²SCAN left them after a search in PBEsol, and corrected for its size, with the 4f electrons of Dy held in the core, as many as Dy³⁺ has", "program": "VASP 6.6.1, with our DFT code for the band gap and the permittivities, and pydefect 0.10.1 for the correction", "known_error": "This sort of defect wasn't checked systematically, but donors' levels deeper than 0.1 eV were 0.3 eV from measured ones on average, and anion vacancies' 0.5 eV; any level at which the 4f shell of Dy gains or loses an electron is missing, and so is any charge that needs one."}, "notes": ["Charges from +1 to −1 were calculated, in a supercell of 72 atoms whose images lie 9.8 Å apart. There, at one mean-value k-point, away from Γ, VASP relaxed ten defect structures with PBEsol, and then, with r²SCAN, the best at each charge that the defect held. A relaxation stops, often at its first step in the second functional, once it is predicted to gain under 4 meV more in the first or 8 meV in the second, and that gain is counted. One that runs out of steps may have up to 50 meV left. The size correction (after Kumagai and Oba) uses a static permittivity of 10.4 to 14.4 by axis.", "Only the nearest neighbours are listed, so longer bonds may be left out.", "The remaining notes are on the crystal's structure and ground state.", "The gap in r²SCAN is typically 20 to 30% too narrow, by our tests."], "caution": "Some of these results are doubtful; see the notes after them.", "values": {"host_band_gap_eV": 3.06, "stable_charges": [1, 0], "further_charges_may_be_stable": true, "transition_levels": [{"charges": "+1/0", "above_valence_band_eV": 2.36, "below_conduction_band_eV": 0.7}]}, "structure": {"cell": {"a": 9.849, "b": 5.788, "c": 5.05}, "sites": [["Mg", "8b", 0.1648, 0.1661, 0], ["V", "4a", 0, 0.3361, 0.4943], ["N", "4a", 0, 0.3641, 0.1296], ["N", "8b", 0.1484, 0.1839, 0.5824]], "relaxed_in": "r²SCAN", "starting_structure": "a calculated one from the Materials Project"}, "ground_state": {"method": "r²SCAN", "program": "our DFT code", "energy_above_hull_meV_per_atom": 0, "magnetic_order": "none"}, "notes_on_the_results": {"notes": ["VASP then ran HSE06 on three of the defect's structures and on the perfect cell, with the atoms held. Those are the states that were stable in r²SCAN or might become so, and the hybrid hasn't tested any other charge. The valence-band top is the perfect cell's highest level, moved by r²SCAN's step from its k-point to the true top, and the gap of 3.1 eV is HSE06's by our DFT code.", "As the Fermi level rises through the gap, the defect's charge goes from +1 to 0. (+1/0) lies 2.36 eV above the valence-band top and 0.70 eV below the conduction-band bottom. No negative state was found to be stable in the gap (but no starting structure put a second electron into the first one's distortion).", "Counting from the valence-band top, the study from r²SCAN's energies, in the same gap, has (+1/0) at 2.58 eV. That study's energy at a charge of 0 isn't plain r²SCAN's, whose self-interaction tends to spread a carrier. The trapped electron's energy is taken from its orbital, as calculated in the same structure without that carrier.", "At a charge of +1, it has 5 N at 2.19 to 2.63 Å, where Mg had 4 N at 2.07 to 2.12 Å. At a charge of 0, with one unpaired electron and 74% of the atoms' spin on one V, it has 5 N at 2.21 to 2.61 Å, where Mg had 4 N at 2.07 to 2.12 Å.", "At a charge of 0, HSE06 leaves a force of 1.1 eV/Å, net of any in the perfect cell, on an atom, so that state might gain up to some tenths of an eV by relaxing. With self-interaction taken out, the study in r²SCAN traps an electron 0.47 eV from the conduction-band bottom, at a charge of 0. Methods can differ by half an eV or more on such a carrier, even on one structure.", "The 4f electrons of Dy are held in the core, so any band edge, level or trapping that they would bring is left out. At a charge of −1 the extra electrons spread widely from each of the search's usual starting structures that settled in PBEsol, whose conduction band lies too low. So four distorted starting structures were relaxed again at a k-point where that band lies 0.18 eV higher. None gave a settled structure with those electrons localised in the gap. A DX centre isn't ruled out.", "HSE06 often makes so wide a gap too narrow, by a few tenths of an eV or, in the widest, by over 2 eV, so levels may lie further from one edge or both than is given, and one just inside the true gap may be missed."]}, "run_times": {"this_property": ["Our DFT code, r²SCAN single point (12 atoms, 72 k-points): 5 s on 4 vCPUs (Intel Xeon 6975P-C).", "Our DFT code, HSE06 single point with band energies (12 atoms, 64 k-points, bands at 4 k-points): 47 s on 16 vCPUs (Intel Xeon).", "Our DFT code, r²SCAN single point with band energies (12 atoms, 126 k-points, bands at 4 k-points): 15 s on 4 vCPUs (Intel Xeon).", "Our DFT code, r²SCAN DFPT Γ-point phonons, permittivity and Born charges with their ground state (12 atoms, 96 k-points, further k-points of its own for the field's response): 87 s on 4 vCPUs (Intel Xeon Platinum 8175M).", "pydefect, finite-size charge corrections, 19 runs: 2 to 3 s each on 4 vCPUs (AMD EPYC), summing to 45 s.", "Its runs, timed or not, include those on the perfect crystal, and the semilocal search for the defect's structures."]}}